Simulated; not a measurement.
{"formula": "Ti2GaC", "space_group": "P6_3/mmc", "property": "dilute substitutional solute", "of": {"solute": "P"}, "method": {"name": "r²SCAN supercell, relaxed in a fixed cell and corrected for its strain", "program": "dft", "known_error": "In pure non-magnetic metals, plain r²SCAN missed 22 measured heats of solution by 0.13 eV on average and up to 0.5, 32 changes of volume by 0.6 Å³ and up to 3.8, with transition metals' the worst, and 18 bindings with a vacancy by 0.07 eV and up to 0.2, and all three heats at saturation were 0.3 to 0.7 eV too high; no compound was checked."}, "notes": ["One atom of P took the place of one of Ga or C or Ti in a supercell of 96 atoms that repeats every 10.6 Å, and the atoms were relaxed in the fixed cell. Each of three unlike sites was calculated."], "values": {"replaces": "Ga", "heat_of_solution_from_its_element_eV": -1.74, "chemical_potential_of_the_replaced_atom_for_that_heat_from_its_element_eV": -0.89, "heat_of_solution_at_saturation_eV": 0.53, "change_of_volume_Å3_per_solute_atom": -5.1}, "structure": {"cell": {"a": 3.068, "c": 13.357}, "sites": [["Ti", "4f", "1/3", "2/3", 0.5855], ["Ga", "2c", "1/3", "2/3", 0.25], ["C", "2a", 0, 0, 0]], "relaxed_in": "r²SCAN", "starting_structure": "a calculated one from the Materials Project"}, "ground_state": {"method": "r²SCAN", "program": "dft", "energy_above_hull_meV_per_atom": 0, "magnetic_order": "none"}, "notes_on_the_results": {"notes": ["Its heat of solution on Ga is −1.74 eV, counted from black P (space group Cmce; measured enthalpies usually start from red P or else from white P, which lies higher), so dissolving it gives off heat. That is for the growth of the host that favours the solute most, with a chemical potential, counted from the element at 0 K, of −0.89 eV for Ga, in equilibrium with solid Ti₃GaC₂ (structure by analogy) and solid Ti₃GaC from OQMD. The heat would be −0.91 eV on C and 3.35 eV on Ti, in the growth that favours each. So those differences needn't be site preferences. The P prefers the site of Ga to that of C by 1.00 eV where the host is grown poorest in Ga or Ti, and the site of Ga to that of C by 0.67 eV where it is poorest in C. At saturation the heat on Ga is 0.53 eV, with chemical potentials, counted from the elements at 0 K, of −1.56 eV for P and −0.18 eV for Ga, in equilibrium with solid TiGa₂ from the Materials Project, solid Ti₃P₂ (structure by analogy) and solid Ti₃GaC₂ (structure by analogy). That heat depends on how stable solid Ti₃P₂ and solid Ti₃GaC₂ really are, for which only a predicted structure was used. The higher the heat at saturation, the less dissolves.", "With the P on Ga, relaxing moves the nearest atoms: 6 Ti by 0.06 Å inwards; 6 Ga by 0.13 Å outwards. The P stays on the site, and as nearest neighbours has 6 Ti at 2.76 Å and 6 Ga at 3.20 Å. By the cell's stress and the host's bulk modulus, each atom of P would shrink the crystal by 5.1 Å³, or 37% of a mean atom's volume. This state has no moments, and no run started with one on the solute.", "On C the P would change the volume by +10.2 Å³, and has 6 Ti at 2.28 Å. On Ti it would change the volume by −2.2 Å³, and has 3 C at 1.88 Å.", "No site between the atoms was calculated. Each cell was relaxed again after the P had been pushed 0.3 Å off its place, so that no symmetry could hold it. That gained no more than 0.02 eV. A lower form may still have been missed. Zero-point motion and the entropy of vibrations are left out."]}, "run_times": {"this_property": ["Choice of a supercell: 2 s on 16 vCPUs (Intel Xeon).", "r²SCAN single point, 3 runs (8 atoms, 2,160 k-points): 14 to 18 s each on 4 vCPUs (AMD EPYC), summing to 49 s.", "r²SCAN single point, 6 runs (96 atoms): from 74 s (18 k-points, spin-polarised) to 4.8 min (180 k-points) on 16 vCPUs (AMD EPYC), summing to 17 min.", "r²SCAN relaxation in a fixed cell, 9 runs (96 atoms, 18 k-points): from 50 s (5 steps) to 2.8 min (6 steps) on 16 vCPUs (AMD EPYC), summing to 15 min.", "Together these used 8.5 vCPU-hours.", "Its runs, timed or not, include those on the perfect crystal, but not any shared ones behind its elements' energies and its competing phases."]}}